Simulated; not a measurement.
{"material": "amorphous Si₅₀Te₅₀", "family": "selector and phase-change alloys", "design": {"base": "Si", "second": "Te", "second_percent": 50, "third": null, "third_percent": 0, "fourth": null, "fourth_percent": 0}, "nominal_atomic_percent": {"Si": 50.0, "Te": 50.0}, "method": "One cell of this glass, which learned potentials quenched from the melt and DFT then relaxed. One cell's values scatter about the glass's. The melts were cooled under a load, which was chosen to bring six trial glasses near their measured densities. So fast a quench leaves more disorder than a real glass has, and the composition may really crystallise or unmix. VASP then calculated the cells in r²SCAN+rVV10 at one k-point, without spin. A cell counts as relaxed if no force is over 0.15 eV/Å. A learned potential proposes how the ions follow a strain or a field, and directions in which it slides are pinned. That can leave one cell's modulus a fifth too high. The moduli are Voigt's averages, an upper bound. Neighbours are counted within 0.4 Å of the sum of their covalent radii but not across four-membered rings, and their means are over the atoms. The mean bond length averages each kind of bond's median. The formation energy is from the elements' crystals and molecules, whose runs had their own cutoff and k-meshes, with no correction. The electrons' responses are plain r²SCAN's. The spectrum is of independent electrons on a finer mesh, with the empty bands raised by HSE06's shift. Tauc's line is fitted where α is 100,000 to 400,000 per cm. The index is at 1550 nm, from that spectrum alone. The index leaves out the defects' absorption, below the Tauc gap or under 0.25 eV in r²SCAN. A nearly gapless cell's index can be a fifth from the others'.", "check_against_measurements": {"summary": "Against measurements on chalcogenide films and glasses, this method's mean error, and its root-mean-square error in a change, were: density 3% low and 4% (32 cases, and 1 with no value); Young's modulus 14% low and 20% (32 cases); index 7% high and 11% (18 cases); dielectric constant κ 4% high and 24% (8 cases, and 2 with no value); Tauc gap 22% low and 29% (27 cases). Over amorphous materials of all sorts, they were 1% high and 2% for 50 bond lengths, and 1% high and 13% for 53 coordination numbers. Between like materials the Tauc gap did no better than predicting no change. There were too few cases to judge dielectric constant κ. No formation energy or thermal conductivity was compared.", "properties": {"density": {"bar": "met", "least_change_taken_as_resolved": "10%"}, "Young's modulus": {"bar": "missed, with an error in a change of 20%, against a bar of 13% and 44% for predicting no change", "least_change_taken_as_resolved": "22%"}, "refractive index": {"bar": "missed, with an error in a change of 11%, against a bar of 3.5% and 22% for predicting no change", "least_change_taken_as_resolved": "13%"}, "mean bond length": {"bar": "missed, with an error in a change of 2.7% among films, against a bar of 2% and 22% for predicting no change", "least_change_taken_as_resolved": "4%"}, "mean coordination number": {"bar": "missed, with an error in a change of 13% (15% among films), against a bar of 10% and 69% for predicting no change", "least_change_taken_as_resolved": "17%"}}, "failed": {"Tauc gap, between like materials": "an error in a change of 29%, against a bar of 9% and 24% for predicting no change"}}, "atoms_in_the_cell": {"Si": 50, "Te": 50}, "density_g_per_cm3": 4.083, "youngs_modulus_gpa": 28.618, "mean_coordination": 3.0, "mean_bond_length_angstrom": 2.485, "formation_energy_ev_per_atom": 0.06, "static_dielectric_constant": 10.883, "refractive_index": 3.148, "tauc_gap_ev": 1.069, "bulk_modulus_gpa": 19.999, "shear_modulus_gpa": 11.343, "electronic_dielectric_constant": 8.95, "hse06_gap_between_levels_at_gamma_ev": 1.005, "failures": [], "structure_from_the_learned_potential": {"cubic_cell_side_angstrom": 14.651, "positions_angstrom": {"Si": [[7.234, 8.122, 0.196], [4.817, 4.754, 12.615], [1.863, 10.879, 12.3], [10.132, 8.453, 2.243], [5.931, 12.78, 8.843], [5.186, 10.598, 8.298], [14.127, 13.547, 4.27], [8.718, 0.55, 7.829], [1.16, 9.143, 7.507], [8.383, 4.536, 13.256], [5.543, 9.401, 10.339], [1.641, 8.888, 11.045], [5.61, 10.269, 12.516], [4.69, 14.501, 9.841], [14.635, 9.73, 5.506], [7.202, 2.739, 14.382], [10.277, 4.748, 9.388], [6.057, 1.564, 10.745], [6.389, 0.494, 5.4], [10.108, 6.169, 1.944], [4.372, 1.632, 6.175], [3.293, 13.792, 11.623], [1.797, 6.854, 7.565], [7.692, 10.089, 13.586], [10.307, 7.672, 13.253], [6.493, 10.058, 6.318], [7.293, 10.948, 2.795], [3.945, 11.878, 12.902], [10.154, 4.247, 11.715], [1.541, 12.486, 0.732], [13.609, 5.88, 5.553], [12.419, 5.561, 2.061], [5.122, 4.068, 3.593], [2.554, 1.381, 4.645], [12.943, 4.379, 0.111], [13.073, 5.45, 7.846], [7.818, 8.749, 2.368], [3.744, 7.916, 10.422], [8.85, 6.384, 14.588], [8.149, 2.039, 9.624], [12.75, 0.514, 0.908], [3.6, 6.742, 12.467], [9.962, 12.149, 9.411], [7.065, 7.144, 3.898], [0.85, 14.432, 14.274], [8.22, 11.64, 6.285], [9.303, 9.437, 11.964], [7.177, 13.597, 7.06], [1.248, 12.56, 3.079], [13.251, 8.008, 4.551]], "Te": [[6.622, 0.676, 13.047], [4.066, 12.425, 0.692], [10.09, 10.508, 7.545], [7.772, 12.082, 0.529], [11.0, 14.232, 8.391], [13.203, 14.123, 13.306], [8.598, 1.74, 5.584], [12.06, 3.209, 8.431], [14.307, 9.415, 9.526], [7.762, 12.665, 10.614], [10.068, 1.753, 11.344], [2.616, 1.092, 13.077], [12.115, 5.762, 12.604], [11.152, 11.132, 11.41], [4.193, 6.693, 8.264], [11.218, 2.529, 0.485], [1.118, 7.011, 12.754], [13.498, 11.918, 6.15], [11.087, 9.298, 4.385], [3.051, 0.743, 8.162], [0.381, 1.19, 1.676], [0.52, 3.927, 13.985], [14.084, 7.453, 2.223], [4.175, 3.284, 10.658], [3.281, 13.654, 4.165], [7.542, 7.761, 6.301], [4.657, 6.653, 3.415], [1.545, 10.09, 3.567], [11.991, 13.722, 2.851], [2.839, 11.063, 7.508], [8.23, 1.647, 1.79], [8.63, 5.151, 3.733], [4.998, 4.037, 6.212], [2.687, 3.247, 3.007], [8.998, 12.296, 4.005], [6.868, 5.888, 11.764], [0.16, 1.027, 5.532], [12.624, 4.05, 4.09], [8.012, 4.295, 8.458], [5.165, 10.629, 4.211], [1.491, 5.875, 5.285], [0.536, 5.414, 9.185], [11.317, 9.369, 0.175], [11.212, 6.99, 8.704], [0.548, 10.398, 14.391], [7.962, 8.656, 9.893], [4.642, 8.395, 14.212], [5.102, 3.999, 0.349], [5.925, 0.31, 2.866], [1.116, 12.775, 10.793]]}}, "structure_relaxed_by_dft": {"cubic_cell_side_angstrom": 14.684, "positions_angstrom": {"Si": [[7.271, 8.121, 0.157], [4.782, 4.702, 12.624], [1.958, 10.905, 12.325], [10.155, 8.483, 2.268], [5.921, 12.811, 8.853], [5.171, 10.636, 8.28], [14.2, 13.576, 4.295], [8.707, 0.554, 7.868], [1.21, 9.18, 7.506], [8.395, 4.506, 13.363], [5.606, 9.444, 10.319], [1.719, 8.952, 11.033], [5.657, 10.312, 12.5], [4.697, 14.537, 9.854], [0.004, 9.729, 5.524], [7.184, 2.732, 14.454], [10.253, 4.856, 9.475], [6.066, 1.591, 10.719], [6.351, 0.508, 5.446], [10.13, 6.203, 1.965], [4.353, 1.612, 6.222], [3.331, 13.864, 11.666], [1.818, 6.899, 7.574], [7.736, 10.066, 13.566], [10.343, 7.625, 13.289], [6.436, 10.108, 6.257], [7.304, 10.951, 2.718], [4.019, 11.944, 12.903], [10.126, 4.276, 11.784], [1.607, 12.499, 0.719], [13.595, 5.931, 5.565], [12.406, 5.58, 2.068], [5.158, 4.026, 3.562], [2.574, 1.365, 4.664], [13.05, 4.392, 0.162], [13.08, 5.493, 7.856], [7.837, 8.761, 2.333], [3.803, 7.965, 10.42], [8.886, 6.374, 14.644], [8.144, 2.094, 9.611], [12.779, 0.488, 1.018], [3.618, 6.736, 12.438], [9.89, 12.127, 9.418], [7.062, 7.162, 3.855], [0.858, 14.417, 14.306], [8.143, 11.717, 6.244], [9.331, 9.364, 11.957], [7.168, 13.659, 7.092], [1.269, 12.578, 3.065], [13.257, 8.054, 4.57]], "Te": [[6.63, 0.72, 13.031], [4.137, 12.48, 0.67], [9.956, 10.523, 7.523], [7.884, 12.068, 0.457], [10.971, 14.208, 8.458], [13.183, 13.982, 13.5], [8.569, 1.76, 5.632], [12.083, 3.294, 8.634], [14.4, 9.489, 9.536], [7.734, 12.684, 10.658], [10.121, 1.798, 11.263], [2.563, 1.12, 13.089], [12.143, 5.687, 12.615], [11.164, 11.063, 11.346], [4.226, 6.734, 8.258], [11.313, 2.531, 0.463], [1.151, 7.051, 12.678], [13.637, 11.943, 6.208], [11.172, 9.467, 4.327], [3.019, 0.653, 8.166], [0.414, 1.106, 1.714], [0.691, 4.124, 14.352], [14.068, 7.47, 2.236], [4.147, 3.269, 10.621], [3.267, 13.642, 4.229], [7.574, 7.843, 6.229], [4.658, 6.631, 3.41], [1.531, 10.094, 3.558], [11.989, 13.872, 3.05], [2.804, 11.171, 7.594], [8.225, 1.594, 1.791], [8.654, 5.173, 3.736], [4.974, 4.012, 6.24], [2.678, 3.24, 3.028], [8.958, 12.335, 3.958], [6.887, 5.782, 11.808], [0.19, 1.027, 5.563], [12.626, 4.088, 4.106], [8.033, 4.35, 8.443], [5.146, 10.618, 4.108], [1.453, 5.914, 5.299], [0.52, 5.461, 9.18], [11.303, 9.374, 0.16], [11.238, 7.053, 8.701], [0.694, 10.354, 14.443], [7.986, 8.582, 9.918], [4.705, 8.386, 14.22], [5.084, 4.016, 0.371], [5.888, 0.292, 2.904], [1.122, 12.845, 10.915]]}}, "run_times": ["melt and quench on a learned NEP in LAMMPS, and an anneal on PET-MAD-S 1.6, 6 runs (100 atoms): 1,056 to 1,274 s each on 4 vCPUs (AMD EPYC).", "r²SCAN+rVV10 relaxation in VASP, 6 runs (100 atoms): 402 to 886 s each on 16 vCPUs (AMD EPYC, Intel Xeon).", "r²SCAN response to a field in VASP, 4 runs (100 atoms): 1,320 to 2,054 s each on 16 vCPUs (AMD EPYC, Intel Xeon).", "r²SCAN+rVV10 force constants in VASP, 4 runs (100 atoms): 389 to 677 s each on 16 vCPUs (AMD EPYC, Intel Xeon).", "r²SCAN+rVV10 elastic constants in VASP, 6 runs (100 atoms): 600 to 1,392 s each on 16 vCPUs (AMD EPYC, Intel Xeon).", "HSE06 levels in VASP, 4 runs (100 atoms): 135 to 201 s each on 16 vCPUs (AMD EPYC, Intel Xeon).", "r²SCAN optical spectrum in VASP, 4 runs (100 atoms): 423 to 1,010 s each on 16 vCPUs (AMD EPYC, Intel Xeon)."]}